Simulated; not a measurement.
{"formula": "TlSe", "space_group": "I4/mcm", "property": "sound speeds, the Debye temperature, and rough estimates of the thermal conductivity", "method": {"name": "Christoffel's equation for sound, starting from the crystal as relaxed in revPBE", "program": "dft", "in_general": "The elastic constants, from strained cells in the ground state's own method, give the speeds and the Debye temperature. Cahill's model gives the conductivity of a glass, and Slack's formula a rough one for the crystal, with no scattering calculated and the anharmonicity guessed from Poisson's ratio. In our test on 51 measured crystals, with r²SCAN's elastic constants, Slack's was typically off by a factor of 2.6, either way. The ground state's own program gives the stresses. Our own scripts fit the elastic constants to them, and apply the published formulas."}, "caution": "Some of these results are doubtful; see the notes after them.", "structure": {"cell": {"a": 8.463, "c": 7.259}, "sites": [["Tl", "4a", 0, 0, 0.25], ["Tl", "4b", 0, 0.5, 0.25], ["Se", "8h", 0.1721, 0.6721, 0]], "relaxed_in": "revPBE", "starting_structure": "a measured one from the Crystallography Open Database"}, "values": {"longitudinal_sound_speed_of_a_polycrystal_in_km/s": null, "shear_sound_speed_of_a_polycrystal_in_km/s": null, "Debye_mean_of_the_sound_speeds_in_km/s": null, "highest_sound_speed_in_any_direction_in_km/s": null, "lowest_sound_speed_in_any_direction_in_km/s": null, "acoustic_impedance_of_a_polycrystal_in_MRayl": null, "Debye_temperature_from_the_elastic_constants_in_K": null, "least_lattice_thermal_conductivity_at_300_K_by_Cahill's_model_in_W/(m_K)": null, "lattice_thermal_conductivity_at_300_K_by_Slack's_formula_in_W/(m_K)": null}, "notes_on_the_results": {"notes": ["Sound, from the elastic constants by the DFT code's revPBE: there are no speeds to give.", "Stiffness: a strain of about 1% moves atoms by up to 0.31 Å, too far for the stresses to be taken as linear in it, so there are no reliable elastic constants. The crystal is very soft along that motion, or unstable. Atoms of the site Tl1 move furthest, one of them roughly along b, under the strain ε₂ = +1%, ε₅ = −1.5% (x along a and y in the plane of a and b).", "A linear fit to the stresses all the same gives, in GPa, C₁₁ = 9.2, C₁₂ = −1.2, C₁₃ = 5.6, C₃₃ = 51.7, C₄₄ = −2.7, C₆₆ = 6.9 (atoms relaxed under strains of about 1%, x along a and y in the plane of a and b). By those the crystal would be mechanically unstable. These numbers may be far off, and don't count as results."]}, "run_times": {"this_calculation": ["revPBE relaxation in a fixed cell for the elastic constants, 2 runs (8 atoms, 192 k-points, 11 steps): 66 to 73 s each on 16 vCPUs (AMD EPYC).", "revPBE relaxation in a fixed cell for the elastic constants, 2 runs (8 atoms, 192 k-points, 4 steps): 29 to 30 s each on 4 vCPUs (AMD EPYC).", "Together these used 41 vCPU-minutes."]}}